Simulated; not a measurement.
{"material": "amorphous SiO₂/largely crystalline HfO₂ with an oxide layer of 75% Pm and 25% Sn", "family": "dipole layers between amorphous silica and largely crystalline hafnia", "design": {"dopant": "Sn", "codopant": "Pm", "share": 75}, "added_cations_1e14_per_cm2": {"Pm": 5.44, "Sn": 1.81}, "method": "Learned potentials made this structure. NEP89 quenched the two films, and PET-MAD relaxed them, and then, with every mass set to 25 u, melted the middle of the stack at 5000 K, held it at 3200 K for 4.5 ps, cooled it to 1400 K in 9 ps and then to 100 K, and relaxed it. r²SCAN in our DFT code at 500 eV (PAW, Γ point, dipole correction) then relaxed it for up to 12 steps, towards 0.12 eV/Å. Atoms tagged 0 stayed where the potentials put them, and those tagged 2 moved as one body. The undoped stacks' and crystalline oxides' values were calculated beforehand in our DFT code, with the same PAW files. A threshold shift is the vacuum step of a blank, which is the same stack with a layer of HfO₂, less this stack's. The learned potential is poor for open 4f shells, so it melted La in place of Pm, and only the DFT relaxation tells the two apart. There Pm is trivalent, with its 4f electrons held in the core, so their levels are left out of the gap.", "check_against_measurements": "This method missed its check: for six elements, differences between mean shifts were 0.32 V off, where 0.25 was allowed and predicting no change gives 0.44. That supports a large change's direction, and not its size. The other quantities are unchecked. No measured shift was compared for Pm. No measured shift was compared for Sn.", "limits": "There is no silicon channel, gate metal or fixed charge, and the layer was put at the interface by hand. The potentials have no explicit long-range electrostatics. PET-MAD's energies favour large dipoles more than r²SCAN's do, so it probably exaggerates differences between layers. The slab's free faces can set its gap. The melt's height is fixed by an assumed volume for each oxide, which the added thickness mostly repeats.", "note": "This is one small glass. Its step scatters from glass to glass by 0.6 to 1.2 V, depending on the layer, so only the mean of many is a prediction. A state's shares are as our DFT code divides it among the atoms, and another division would give other shares.", "caution": "Some of these results are doubtful; see the notes after them.", "zero_of_the_shifts": "The blank only adds HfO₂ to HfO₂, which should shift nothing, yet its vacuum step lies 0.26 ± 0.05 V from that of the stack with no layer, for an unknown cause. So the zero of these shifts is unsure by about that much, and those from the blank were mostly more negative than the measured ones.", "threshold_shift_of_all_cells_V": {"mean": -0.425, "standard_error": 0.08, "cells": 123, "mean_from_the_stack_with_no_layer": -0.168}, "r2SCAN": {"vacuum_step_hafnia_less_silica_eV": -1.153, "slab_gap_eV": 3.463, "highest_filled_state_shares": {"O": 0.95, "Si": 0.0, "Hf": 0.01, "Pm": 0.02, "Sn": 0.02}, "lowest_empty_state_shares": {"O": 0.42, "Si": 0.0, "Hf": 0.56, "Pm": 0.01, "Sn": 0.0}, "threshold_shift_V": -0.113, "largest_force_left_eV_per_angstrom": 0.093, "dopants": {"Pm": {"effective_coordination_number": 5.39, "oxygen_bond_angstrom": 2.365, "share_of_its_oxygens_on_Si": 0.29, "share_of_its_oxygens_on_Hf": 0.75}, "Sn": {"effective_coordination_number": 4.83, "oxygen_bond_angstrom": 2.011, "share_of_its_oxygens_on_Si": 0.3, "share_of_its_oxygens_on_Hf": 0.4}}, "Si_O_Si_bridges": 43, "oxygens_on_one_Si": 10, "O_O_bonds": 0}, "structure_from_the_learned_potentials": {"cell_angstrom": [10.5, 10.5, 29.0], "elements": "O O Si O O O O O O Si Si O Si Si Si O O O Si O O O Si O O O Si Si O O Si O O O Si O Si O O Si O O O O O Si O Si O Si Si O O Si Si Si O O O O O Si O O O O Si Si O O O O Hf O O Hf Hf O O Hf O O O Hf O O O O O O O O O Hf O O O Hf Hf O O Hf O Hf O O Hf O Hf O Hf O O O Hf O Hf Hf O O O O O Hf Hf O Hf Hf Hf Hf O O O O O O Hf O O O O Hf O O Pm O O Pm O O Pm Pm O O O O Sn O O Pm O Pm Sn O O", "tags": "011110111000001011111011111000010110111000100010011000110110111011010101211221211111222112112222112221111222212121111222221121121111112211222222111111111111111111111", "positions_angstrom": [[4.499, 5.243, 7.887], [1.916, 2.505, 9.604], [6.372, 9.676, 12.633], [4.306, 2.331, 14.618], [3.004, 8.388, 11.782], [5.368, 9.921, 7.717], [1.218, 4.415, 11.15], [9.427, 0.518, 9.843], [10.468, 6.282, 9.86], [0.792, 3.009, 8.538], [7.914, 2.068, 6.264], [8.447, 5.785, 8.397], [2.76, 0.124, 5.523], [0.438, 2.083, 5.753], [9.003, 6.837, 9.489], [2.792, 8.955, 5.11], [9.255, 9.832, 20.338], [9.256, 8.422, 9.138], [4.974, 3.853, 14.599], [7.91, 6.774, 10.692], [9.247, 9.18, 11.632], [0.823, 3.657, 5.368], [2.537, 9.602, 10.792], [6.13, 1.133, 9.709], [7.047, 0.543, 12.142], [8.058, 2.544, 11.014], [1.573, 2.858, 11.163], [3.788, 9.513, 7.911], [1.086, 4.467, 7.819], [6.609, 2.054, 5.258], [2.963, 7.455, 5.941], [2.65, 6.203, 9.769], [4.731, 3.863, 5.633], [4.503, 4.49, 13.15], [4.169, 5.659, 9.443], [4.02, 1.155, 5.105], [4.305, 3.618, 11.83], [4.258, 4.329, 10.405], [6.074, 8.722, 11.354], [8.201, 5.135, 6.94], [9.337, 1.757, 5.51], [6.716, 5.608, 6.371], [0.206, 2.073, 11.594], [8.079, 3.522, 6.968], [2.84, 0.066, 7.142], [6.01, 0.874, 8.133], [5.323, 6.664, 9.965], [5.057, 2.26, 5.791], [9.622, 5.495, 6.17], [9.496, 2.001, 10.472], [6.671, 1.698, 11.108], [3.342, 8.028, 7.418], [1.396, 0.926, 5.063], [5.08, 5.308, 6.358], [1.99, 7.8, 12.939], [1.306, 5.946, 10.672], [7.493, 1.018, 7.454], [1.15, 6.704, 12.084], [4.983, 10.066, 13.478], [1.676, 6.366, 5.957], [6.241, 6.394, 12.566], [6.358, 7.114, 11.156], [9.882, 3.067, 9.32], [4.261, 6.503, 5.56], [3.505, 9.644, 9.501], [2.832, 7.179, 14.149], [0.707, 5.04, 6.307], [9.897, 9.495, 10.21], [0.707, 1.94, 7.335], [2.655, 0.391, 11.753], [5.08, 1.998, 7.404], [5.482, 2.522, 11.808], [9.048, 4.606, 22.398], [1.956, 4.322, 16.464], [3.626, 8.687, 19.094], [3.796, 2.019, 23.504], [7.296, 2.02, 23.506], [6.726, 6.736, 17.763], [5.545, 5.968, 23.878], [6.492, 4.835, 16.82], [3.68, 5.855, 18.283], [7.324, 9.102, 18.672], [5.565, 10.29, 20.354], [0.577, 0.139, 16.213], [0.292, 8.742, 22.122], [9.049, 3.164, 23.928], [3.796, 8.742, 22.119], [7.165, 6.193, 15.384], [0.043, 5.756, 17.559], [3.8, 6.02, 21.92], [8.994, 1.884, 20.235], [8.368, 3.96, 17.082], [7.29, 8.74, 22.12], [9.04, 9.854, 22.405], [7.294, 6.022, 21.92], [9.041, 0.72, 23.878], [8.962, 4.879, 20.294], [3.465, 6.803, 19.928], [5.544, 9.858, 22.408], [7.3, 3.492, 22.112], [2.045, 3.161, 23.921], [0.491, 1.517, 19.867], [4.668, 0.199, 17.868], [3.684, 0.14, 19.644], [2.515, 1.842, 19.45], [0.296, 6.022, 21.918], [5.548, 4.608, 22.397], [5.544, 0.723, 23.884], [0.293, 7.265, 23.508], [0.467, 8.65, 17.193], [3.794, 7.266, 23.508], [7.353, 1.577, 18.332], [9.04, 8.41, 23.932], [5.51, 7.207, 20.029], [0.263, 5.581, 19.557], [4.158, 7.835, 16.526], [0.226, 8.856, 19.226], [0.294, 2.018, 23.502], [2.044, 5.966, 23.874], [3.798, 3.49, 22.11], [2.044, 0.719, 23.875], [0.292, 0.771, 21.919], [6.73, 4.621, 19.14], [8.331, 3.31, 19.003], [7.29, 7.266, 23.509], [2.093, 4.888, 20.266], [3.382, 0.818, 13.589], [2.044, 9.853, 22.403], [7.51, 0.238, 19.778], [7.348, 6.509, 19.714], [2.894, 2.775, 12.146], [6.404, 9.182, 16.229], [5.404, 3.136, 17.246], [9.453, 7.196, 14.449], [3.802, 0.771, 21.921], [2.044, 8.409, 23.931], [5.4, 8.576, 17.923], [0.042, 3.383, 18.798], [7.291, 0.772, 21.922], [0.296, 3.491, 22.108], [5.541, 8.413, 23.937], [2.048, 4.605, 22.397], [9.044, 5.968, 23.876], [5.547, 3.166, 23.923], [8.351, 5.252, 13.616], [9.47, 10.02, 15.218], [2.249, 0.294, 15.051], [8.493, 7.909, 16.527], [7.362, 8.934, 13.655], [4.644, 5.074, 15.637], [6.176, 1.17, 16.341], [2.148, 6.72, 16.423], [1.746, 10.022, 20.293], [1.016, 9.398, 10.225], [9.302, 7.282, 19.36], [0.994, 8.965, 13.435], [9.482, 8.916, 13.542], [0.115, 1.982, 16.245], [9.953, 4.422, 14.706], [5.261, 7.448, 14.578], [0.235, 0.333, 18.328], [3.305, 3.6, 18.074], [10.468, 3.935, 16.523], [1.459, 7.3, 19.589], [6.575, 3.624, 14.825]]}, "structure_after_r2SCAN": {"cell_angstrom": [10.5, 10.5, 29.0], "elements": "O O Si O O O O O O Si Si O Si Si Si O O O Si O O O Si O O O Si Si O O Si O O O Si O Si O O Si O O O O O Si O Si O Si Si O O Si Si Si O O O O O Si O O O O Si Si O O O O Hf O O Hf Hf O O Hf O O O Hf O O O O O O O O O Hf O O O Hf Hf O O Hf O Hf O O Hf O Hf O Hf O O O Hf O Hf Hf O O O O O Hf Hf O Hf Hf Hf Hf O O O O O O Hf O O O O Hf O O Pm O O Pm O O Pm Pm O O O O Sn O O Pm O Pm Sn O O", "tags": "011110111000001011111011111000010110111000100010011000110110111011010101211221211111222112112222112221111222212121111222221121121111112211222222111111111111111111111", "positions_angstrom": [[4.499, 5.243, 7.887], [1.916, 2.472, 9.585], [6.396, 9.536, 12.592], [4.436, 2.131, 14.55], [3.002, 8.346, 11.79], [5.368, 9.921, 7.717], [1.223, 4.337, 11.151], [9.445, 0.459, 9.812], [10.496, 6.239, 9.904], [0.792, 3.009, 8.538], [7.914, 2.068, 6.264], [8.447, 5.785, 8.397], [2.76, 0.124, 5.523], [0.438, 2.083, 5.753], [9.033, 6.786, 9.517], [2.792, 8.955, 5.11], [9.447, 9.437, 20.168], [9.259, 8.364, 9.148], [5.04, 3.672, 14.525], [7.961, 6.682, 10.731], [9.318, 9.15, 11.642], [0.823, 3.657, 5.368], [2.532, 9.537, 10.781], [6.144, 1.065, 9.707], [7.067, 0.414, 12.12], [8.068, 2.453, 11.017], [1.581, 2.779, 11.158], [3.788, 9.513, 7.911], [1.086, 4.467, 7.819], [6.609, 2.054, 5.258], [2.963, 7.455, 5.941], [2.684, 6.121, 9.8], [4.731, 3.863, 5.633], [4.544, 4.345, 13.108], [4.191, 5.565, 9.462], [4.02, 1.155, 5.105], [4.312, 3.486, 11.789], [4.274, 4.194, 10.36], [6.093, 8.59, 11.313], [8.201, 5.135, 6.94], [9.337, 1.757, 5.51], [6.716, 5.608, 6.371], [0.212, 1.995, 11.575], [8.079, 3.522, 6.968], [2.84, 0.066, 7.142], [6.01, 0.874, 8.133], [5.377, 6.516, 9.994], [5.057, 2.26, 5.791], [9.622, 5.495, 6.17], [9.51, 1.936, 10.456], [6.697, 1.589, 11.113], [3.342, 8.028, 7.418], [1.396, 0.926, 5.063], [5.08, 5.308, 6.358], [2.073, 7.704, 12.989], [1.338, 5.873, 10.708], [7.493, 1.018, 7.454], [1.234, 6.609, 12.13], [5.018, 9.89, 13.452], [1.676, 6.366, 5.957], [6.292, 6.251, 12.583], [6.401, 6.984, 11.178], [9.877, 3.031, 9.317], [4.261, 6.503, 5.56], [3.518, 9.616, 9.503], [3.001, 7.078, 14.139], [0.707, 5.04, 6.307], [9.92, 9.443, 10.197], [0.707, 1.94, 7.335], [2.612, 0.325, 11.738], [5.08, 1.998, 7.404], [5.484, 2.384, 11.791], [9.225, 4.158, 22.23], [2.152, 3.814, 16.193], [3.809, 8.302, 19.01], [3.974, 1.571, 23.335], [7.474, 1.572, 23.337], [6.933, 6.437, 17.71], [5.722, 5.52, 23.71], [6.559, 4.572, 16.766], [3.854, 5.368, 18.169], [7.592, 8.842, 18.404], [5.769, 9.848, 20.148], [0.655, -0.236, 16.068], [0.47, 8.294, 21.954], [9.226, 2.716, 23.759], [3.973, 8.293, 21.951], [7.193, 6.006, 15.352], [0.416, 5.333, 17.371], [3.977, 5.572, 21.751], [9.144, 1.486, 20.044], [8.503, 3.744, 16.926], [7.468, 8.292, 21.952], [9.218, 9.406, 22.237], [7.471, 5.574, 21.751], [9.219, 0.272, 23.709], [9.153, 4.466, 20.125], [3.661, 6.397, 19.777], [5.721, 9.41, 22.24], [7.478, 3.043, 21.943], [2.222, 2.713, 23.753], [0.648, 1.102, 19.712], [4.769, -0.12, 17.744], [3.832, -0.241, 19.521], [2.672, 1.463, 19.31], [0.474, 5.574, 21.75], [5.726, 4.16, 22.228], [5.722, 0.275, 23.716], [0.47, 6.817, 23.34], [0.562, 8.242, 17.019], [3.972, 6.818, 23.34], [7.484, 1.247, 18.127], [9.217, 7.962, 23.764], [5.701, 6.81, 19.902], [0.467, 5.158, 19.37], [4.372, 7.428, 16.559], [0.4, 8.432, 19.029], [0.472, 1.57, 23.334], [2.221, 5.518, 23.706], [3.976, 3.042, 21.941], [2.222, 0.271, 23.707], [0.469, 0.323, 21.75], [6.907, 4.23, 19.007], [8.53, 2.936, 18.782], [7.468, 6.817, 23.341], [2.266, 4.435, 20.098], [3.437, 0.672, 13.555], [2.221, 9.405, 22.235], [7.715, -0.105, 19.594], [7.559, 6.074, 19.608], [2.902, 2.679, 12.128], [6.485, 8.897, 16.108], [5.441, 2.853, 17.137], [9.406, 6.915, 14.303], [3.979, 0.323, 21.752], [2.221, 7.961, 23.762], [5.599, 8.264, 17.872], [0.213, 2.975, 18.632], [7.469, 0.323, 21.753], [0.474, 3.043, 21.939], [5.719, 7.964, 23.769], [2.225, 4.157, 22.228], [9.222, 5.52, 23.708], [5.724, 2.718, 23.754], [8.284, 5.044, 13.64], [9.437, 9.676, 15.232], [2.418, 0.091, 15.055], [8.589, 7.628, 16.451], [7.382, 8.762, 13.585], [4.697, 4.871, 15.576], [6.175, 0.849, 16.29], [2.497, 6.164, 16.267], [1.902, 9.624, 20.124], [1.033, 9.318, 10.175], [9.479, 6.863, 19.159], [1.011, 8.787, 13.574], [9.483, 8.668, 13.506], [0.13, 1.606, 16.065], [10.026, 4.094, 14.478], [5.429, 7.353, 14.584], [0.41, -0.049, 18.15], [3.356, 3.181, 17.932], [10.628, 3.578, 16.24], [1.652, 6.894, 19.447], [6.653, 3.482, 14.72]]}, "notes_on_the_results": {"known_limit": "Where our DFT code holds a lanthanide's 4f shell in the core, it uses pslibrary's PAW files with an added f projector. That projector was set by agreement with VASP, so a repeat in VASP isn't wholly independent. "}, "run_times": ["melt and quench of 2 cells with the learned potential PET-MAD, 64 runs (165 atoms): 2,199 to 6,314 s each on 4 vCPUs (AMD EPYC, Intel Xeon).", "r²SCAN relaxation in our DFT code, 126 runs (165 atoms): 157 to 1,215 s each on 16 vCPUs (AMD EPYC, Intel Xeon).", "HSE06 single point in our DFT code, 4 runs (165 atoms): 413 to 1,012 s each on 16 vCPUs (AMD EPYC, Intel Xeon)."]}